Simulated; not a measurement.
{"material": "TaGe₂ on ZnTe(110)", "family": "semiconductors under one contact", "design": {"semiconductor": "ZnTe", "face": "(110)", "contact": "TaGe2"}, "name": "TaGe₂ on ZnTe(110)", "semiconductor": "ZnTe", "semiconductor_face": "(110)", "contact": "TaGe2", "contact_structure": "CrSi₂ type", "contact_space_group": "P6_222", "spin": "none, so any magnetic order is left out", "terminating_element": null, "segregated_element": null, "method": "Periodic cells of alternating semiconductor and contact, each with two interfaces and its own orientation of the contact, which takes the strain. The learned potential PET-MAD chose each cell's endings and arrangement. Our DFT code then relaxed all but the semiconductor's middle in r²SCAN (PAW, 480 eV). A barrier joins r²SCAN's Fermi level to the bulk's HSE06 band edges through the electrostatic potential in that middle, with spin–orbit coupling in the valence edge. It and the interface energy are means of the cell's two interfaces. The interface energy is against the bulk semiconductor and the strained contact, whose strain energy is the learned potential's, at the chemical potentials given, which are in the middle of any range that is left free, and against the pure element for any added atoms. That with no reservoir has each cell at the potentials that favour it least, of those that the two crystals allow. A relaxation has settled once its forces are under 0.12 eV/Å and the next step promises under 0.03 eV, or once they are under 0.35 eV/Å and two steps have gained under 0.03 eV.", "check_against_measurements": {"summary": "The calculated electron barriers were compared with 84 published values, for cleanly laid metals and a few silicides on 16 semiconductors, and their difference between two semiconductors under one contact was 0.42 eV off (root mean square), or 0.38 eV without two partly finished cases. Diamond, SiC, GaN and ZnO were then set aside, as their barriers had been 0.6 to 1.2 eV off in separate checks of changing the contact, and on the other eleven it was 0.30 eV off, against 0.58 eV for predicting none, with barriers that were 0.16 eV too low on average, and nearly 0.4 eV on ZnS, ZnTe and CdTe. The difference between two contacts on one III–V crystal was worse than predicting none, and so was that between two nitrides or other such compounds on Si or Ge. On Ge, counting a later comparison, six of the seven contacts that were calculated under 0.35 eV measure 0.49 to 0.60. The ordered alloys, InAs, GaSb, AlSb, AlP, BP, BAs, BeTe, CdSe, the polar faces of CdS, compound contacts on any of these but Si and Ge, hole barriers, interface energies and the effect of changing the face are unchecked.", "properties": {"electron barrier": {"bar": "missed, with an error in a change of 0.42 eV, against a bar of 0.40 and 1.50 for predicting no change, once two partly finished cases are counted", "least_change_taken_as_resolved": "0.45 eV"}}, "failed": {"a barrier's change between two contacts on one III–V crystal": "an error in a change of 0.22 eV, against a bar of 0.40 and 0.17 for predicting no change", "a barrier's change between two nitrides or other such compounds on Si or Ge": "an error in a change of 0.36 eV, against a bar of 0.40 and 0.26 for predicting no change"}}, "notes": ["every interface is clean and at 0 K; the search lets the outer 3 to 4 Å of each crystal mix, which for a reactive metal can take up most or all of the contact, as that may be only 11 Å thick", "the search is short and can miss the lowest arrangement, and the barriers have no image lowering or band bending", "the k-mesh is shifted to leave out the zone's centre, so states at a band's very edge aren't sampled; a negative barrier means that the Fermi level lies in the band, and its size is rough", "VASP supplied the band edges' small steps from the k-mesh to the true extrema, and the spin–orbit shift"], "caution": "Some of these results are doubtful; see the notes after them.", "electron_barrier_eV": 1.16, "hole_barrier_eV": 0.8, "hse06_band_gap_eV": 1.96, "interface_energy_J_per_m2": 1.3, "interface_energy_with_no_reservoir_J_per_m2": 1.53, "values_are": "means over the cells", "cells_without_a_result": 0, "barrier_standard_error_eV": 0.1, "barrier_standard_error_is": "from the 0.14 eV by which such a contact's cells usually scatter", "chemical_potentials_against_the_elements_eV": {"Zn": -0.57, "Te": -0.57, "Ta": -0.3, "Ge": -0.15}, "cells": [{"contact_face": "(0001)", "contact_strains_percent": [0.5, -1.6], "area_angstrom2": 105.8, "formula": "Ge80Ta41Te53Zn48", "electron_barrier_eV": 1.25, "hole_barrier_eV": 0.71, "interface_energy_J_per_m2": 1.46, "rough_electron_barriers_at_the_semiconductors_upper_and_lower_faces_from_the_field_in_its_middle_eV": [1.17, 1.34], "k_mesh": [4, 2, 1], "largest_force_eV_per_angstrom": 0.116, "relaxation_settled": true, "thickest_mixed_layer_angstrom": 0.0, "contact_atoms": 121, "contact_atoms_over_3.6_angstrom_from_the_semiconductors": 95, "structure_from_the_learned_potential": {"lattice_angstrom": [[-8.647, 0.0, 0.0], [-4.324, -12.229, 0.0], [3.971, 0.846, 46.918]], "species": ["Ta", "Ta", "Ta", "Ge", "Ge", "Ge", "Ta", "Ge", "Ge", "Ta", "Ge", "Ge", "Ge", "Ge", "Ge", "Ta", "Ta", "Ta", "Ta", "Ta", "Ge", "Ge", "Ge", "Ge", "Ge", "Ge", "Ge", "Ge", "Ge", "Ge", "Te", "Te", "Zn", "Te", "Zn", "Te", "Te", "Te", "Te", "Te", "Zn", "Zn", "Zn", "Zn", "Zn", "Zn", "Zn", "Te", "Te", "Te", "Zn", "Te", "Te", "Te", "Zn", "Te", "Zn", "Te", "Zn", "Zn", "Te", "Te", "Te", "Te", "Zn", "Zn", "Zn", "Zn", "Te", "Te", "Te", "Te", "Zn", "Zn", "Zn", "Zn", "Te", "Te", "Te", "Te", "Zn", "Zn", "Zn", "Zn", "Te", "Te", "Te", "Te", "Zn", "Zn", "Zn", "Zn", "Te", "Te", "Te", "Te", "Zn", "Zn", "Zn", "Zn", "Te", "Te", "Te", "Te", "Zn", "Zn", "Zn", "Zn", "Zn", "Zn", "Te", "Te", "Te", "Zn", "Te", "Zn", "Zn", "Te", "Zn", "Te", "Zn", "Te", "Zn", "Te", "Zn", "Zn", "Te", "Te", "Te", "Te", "Te", "Ta", "Ge", "Ge", "Ge", "Ge", "Ge", "Ge", "Ge", "Ge", "Ge", "Ge", "Ta", "Ta", "Ta", "Ta", "Ta", "Ge", "Ge", "Ge", "Ge", "Ge", "Ge", "Ge", "Ge", "Ta", "Ge", "Ge", "Ta", "Ta", "Ta", "Ta", "Ge", "Ge", "Ge", "Ge", "Ge", "Ta", "Ta", "Ta", "Ta", "Ta", "Ge", "Ge", "Ge", "Ge", "Ge", "Ge", "Ge", "Ge", "Ge", "Ge", "Ge", "Ge", "Ge", "Ge", "Ge", "Ta", "Ta", "Ta", "Ta", "Ta", "Ta", "Ta", "Ta", "Ta", "Ta", "Ge", "Ge", "Ge", "Ge", "Ge", "Ge", "Ge", "Ge", "Ge", "Ge", "Ge", "Ge", "Ge", "Ge", "Ge", "Ta", "Ta", "Ta", "Ta", "Ta", "Ge", "Ge", "Ge", "Ge", "Ge"], "cartesian_positions_angstrom": [[-8.442, -10.652, -18.743], [-8.431, -5.774, -18.713], [-4.128, -3.309, -18.682], [-9.875, -8.232, -18.701], [-11.233, -10.651, -18.68], [-5.604, -0.886, -18.677], [-8.439, -0.883, -18.644], [-2.628, -0.87, -18.669], [-2.592, -5.75, -18.661], [-4.126, -8.216, -18.643], [-5.645, -10.664, -18.65], [-5.613, -5.794, -18.65], [-6.939, -8.198, -18.661], [-6.938, -3.312, -18.638], [-1.286, -3.329, -18.635], [-4.088, -10.654, -16.63], [-4.082, -5.783, -16.554], [-4.119, -0.863, -16.523], [-8.43, -3.349, -16.497], [-8.438, -8.171, -16.493], [-11.238, -8.234, -16.464], [-6.943, -0.787, -16.352], [-5.578, -3.419, -16.35], [-6.979, -5.751, -16.348], [-2.656, -3.366, -16.336], [-9.896, -5.73, -16.32], [-9.886, -10.7, -16.307], [-7.113, -10.648, -16.29], [-1.302, -0.71, -16.289], [-5.648, -8.395, -16.252], [-4.299, -7.11, -14.048], [-8.7, -2.034, -14.036], [-10.9, -8.831, -13.838], [-4.125, -1.508, -13.82], [-6.249, -2.956, -13.802], [-8.505, -7.864, -13.738], [-6.448, -10.547, -12.125], [-2.132, -4.426, -12.024], [-10.864, -10.703, -11.964], [-6.502, -4.611, -11.802], [-8.544, -12.051, -11.797], [-8.765, -6.028, -11.784], [-4.216, -5.896, -11.628], [-4.45, -12.042, -11.576], [-6.486, -9.227, -9.838], [-2.184, -3.099, -9.774], [-10.808, -9.175, -9.747], [-4.305, -1.478, -9.721], [-4.325, -7.661, -9.709], [-8.642, -7.664, -9.712], [-6.448, -3.012, -9.692], [-8.657, -1.557, -9.672], [-6.484, -10.674, -7.595], [-10.807, -10.696, -7.577], [-8.654, -6.117, -7.564], [-2.164, -4.58, -7.573], [-4.316, -6.115, -7.555], [-6.484, -4.585, -7.564], [-8.634, -12.213, -7.547], [-4.332, -12.203, -7.539], [-8.647, -7.643, -5.405], [-4.324, -7.643, -5.405], [-4.324, -1.529, -5.405], [-8.647, -1.529, -5.405], [-6.486, -3.057, -5.405], [-2.162, -3.057, -5.405], [-6.486, -9.172, -5.405], [-10.809, -9.172, -5.405], [-6.486, -4.586, -3.243], [-2.162, -4.586, -3.243], [-6.486, -10.701, -3.243], [-10.809, -10.701, -3.243], [-8.647, -12.229, -3.243], [-4.324, -12.229, -3.243], [-4.324, -6.115, -3.243], [-8.647, -6.115, -3.243], [-4.324, -1.529, -1.081], [-8.647, -1.529, -1.081], [-4.324, -7.643, -1.081], [-8.647, -7.643, -1.081], [-6.486, -9.172, -1.081], [-10.809, -9.172, -1.081], [-2.162, -3.057, -1.081], [-6.486, -3.057, -1.081], [-6.486, -10.701, 1.081], [-10.809, -10.701, 1.081], [-2.162, -4.586, 1.081], [-6.486, -4.586, 1.081], [-4.324, -6.115, 1.081], [-8.647, -6.115, 1.081], [-4.324, -12.229, 1.081], [-8.647, -12.229, 1.081], [-4.324, -7.643, 3.243], [-8.647, -7.643, 3.243], [-8.647, -1.529, 3.243], [-4.324, -1.529, 3.243], [-2.162, -3.057, 3.243], [-6.486, -3.057, 3.243], [-10.809, -9.172, 3.243], [-6.486, -9.172, 3.243], [-2.162, -4.586, 5.405], [-6.486, -4.586, 5.405], [-10.809, -10.701, 5.405], [-6.486, -10.701, 5.405], [-4.324, -12.229, 5.405], [-8.647, -12.229, 5.405], [-8.647, -6.115, 5.405], [-4.324, -6.115, 5.405], [-6.522, -2.924, 7.402], [-2.129, -3.01, 7.522], [-4.31, -1.526, 7.57], [-4.29, -7.703, 7.579], [-8.666, -1.463, 7.586], [-6.503, -9.184, 7.578], [-8.672, -7.654, 7.619], [-10.775, -9.307, 7.673], [-4.284, -5.755, 9.293], [-6.582, -4.505, 9.462], [-8.683, -12.175, 9.683], [-6.446, -10.789, 9.715], [-12.856, -12.218, 9.785], [-2.093, -4.423, 9.782], [-8.686, -6.134, 9.815], [-10.779, -10.685, 9.925], [-6.558, -8.985, 11.62], [-6.173, -3.019, 11.655], [-8.706, -7.691, 11.964], [-8.68, -1.981, 11.974], [-4.214, -1.221, 12.076], [-4.496, -5.207, 12.245], [-4.099, -8.842, 12.367], [-2.346, -3.49, 12.575], [-10.077, -4.985, 14.492], [-7.359, -9.9, 14.631], [-11.643, -12.219, 14.652], [-5.892, -12.195, 14.671], [-2.95, -7.33, 14.671], [-7.325, -4.921, 14.678], [-10.186, -9.822, 14.687], [-5.998, -2.463, 14.727], [-5.973, -7.334, 14.737], [-3.046, -2.42, 14.78], [-8.793, -2.415, 14.801], [-8.765, -7.38, 14.805], [-4.474, -0.048, 14.849], [-4.46, -9.843, 14.877], [-4.475, -4.904, 14.913], [-2.921, -4.934, 16.951], [-1.611, -2.456, 16.976], [-5.985, -9.81, 16.974], [-5.965, -0.018, 16.977], [-2.969, -0.032, 16.98], [-11.588, -9.83, 16.981], [-7.319, -2.479, 16.984], [-10.256, -7.358, 16.982], [-4.455, -7.383, 16.975], [-7.308, -7.385, 16.996], [-5.992, -4.92, 17.003], [-8.807, -4.901, 17.007], [-4.463, -2.482, 17.013], [-0.145, -0.029, 17.048], [-8.776, -9.809, 17.05], [-0.888, -1.269, 19.252], [-9.533, -11.063, 19.238], [-5.202, -8.6, 19.223], [-9.529, -6.152, 19.235], [-5.211, -3.714, 19.239], [-6.628, -1.253, 19.255], [-6.626, -11.038, 19.255], [-10.939, -8.588, 19.251], [-6.629, -6.143, 19.261], [-2.304, -3.696, 19.247], [-3.714, -1.241, 19.242], [-12.361, -11.01, 19.243], [-8.031, -8.576, 19.258], [-3.716, -6.125, 19.215], [-8.037, -3.688, 19.248], [-5.916, -2.496, 21.494], [-1.591, -0.05, 21.495], [-10.232, -9.834, 21.49], [-5.911, -7.39, 21.488], [-10.24, -4.941, 21.49], [-7.336, -0.009, 21.496], [-7.337, -9.797, 21.498], [-3.01, -7.342, 21.484], [-7.337, -4.901, 21.502], [-3.016, -2.457, 21.493], [-8.793, -2.476, 21.515], [-4.469, -0.032, 21.514], [-4.466, -9.81, 21.509], [-8.79, -7.364, 21.509], [-4.466, -4.923, 21.507], [-4.465, -2.476, 23.734], [-0.142, -0.034, 23.732], [-8.788, -9.814, 23.735], [-4.462, -7.364, 23.725], [-8.791, -4.921, 23.736], [-7.335, -2.498, 23.753], [-3.013, -0.058, 23.749], [-11.655, -9.836, 23.742], [-7.333, -7.389, 23.745], [-3.007, -4.94, 23.75], [-5.914, -0.011, 23.755], [-5.915, -9.801, 23.739], [-10.239, -7.347, 23.744], [-5.91, -4.902, 23.751], [-1.596, -2.463, 23.751], [-0.889, -1.245, 25.995], [-9.524, -11.025, 26.02], [-5.206, -8.581, 25.967], [-9.526, -6.138, 26.009], [-5.208, -3.678, 26.008], [-6.623, -1.257, 25.99], [-6.628, -11.034, 25.977], [-10.947, -8.596, 25.976], [-6.627, -6.142, 25.981], [-2.301, -3.699, 26.0], [-3.722, -1.261, 26.018], [-12.357, -11.06, 25.995], [-8.046, -8.594, 26.012], [-3.705, -6.161, 25.997], [-8.039, -3.711, 26.018]]}, "structure_relaxed_in_r2scan": {"lattice_angstrom": [[-8.647, 0.0, 0.0], [-4.324, -12.229, 0.0], [3.977, 0.903, 46.881]], "species": ["Ta", "Ta", "Ta", "Ge", "Ge", "Ge", "Ta", "Ge", "Ge", "Ta", "Ge", "Ge", "Ge", "Ge", "Ge", "Ta", "Ta", "Ta", "Ta", "Ta", "Ge", "Ge", "Ge", "Ge", "Ge", "Ge", "Ge", "Ge", "Ge", "Ge", "Te", "Te", "Zn", "Te", "Zn", "Te", "Te", "Te", "Te", "Te", "Zn", "Zn", "Zn", "Zn", "Zn", "Zn", "Zn", "Te", "Te", "Te", "Zn", "Te", "Te", "Te", "Zn", "Te", "Zn", "Te", "Zn", "Zn", "Te", "Te", "Te", "Te", "Zn", "Zn", "Zn", "Zn", "Te", "Te", "Te", "Te", "Zn", "Zn", "Zn", "Zn", "Te", "Te", "Te", "Te", "Zn", "Zn", "Zn", "Zn", "Te", "Te", "Te", "Te", "Zn", "Zn", "Zn", "Zn", "Te", "Te", "Te", "Te", "Zn", "Zn", "Zn", "Zn", "Te", "Te", "Te", "Te", "Zn", "Zn", "Zn", "Zn", "Zn", "Zn", "Te", "Te", "Te", "Zn", "Te", "Zn", "Zn", "Te", "Zn", "Te", "Zn", "Te", "Zn", "Te", "Zn", "Zn", "Te", "Te", "Te", "Te", "Te", "Ta", "Ge", "Ge", "Ge", "Ge", "Ge", "Ge", "Ge", "Ge", "Ge", "Ge", "Ta", "Ta", "Ta", "Ta", "Ta", "Ge", "Ge", "Ge", "Ge", "Ge", "Ge", "Ge", "Ge", "Ta", "Ge", "Ge", "Ta", "Ta", "Ta", "Ta", "Ge", "Ge", "Ge", "Ge", "Ge", "Ta", "Ta", "Ta", "Ta", "Ta", "Ge", "Ge", "Ge", "Ge", "Ge", "Ge", "Ge", "Ge", "Ge", "Ge", "Ge", "Ge", "Ge", "Ge", "Ge", "Ta", "Ta", "Ta", "Ta", "Ta", "Ta", "Ta", "Ta", "Ta", "Ta", "Ge", "Ge", "Ge", "Ge", "Ge", "Ge", "Ge", "Ge", "Ge", "Ge", "Ge", "Ge", "Ge", "Ge", "Ge", "Ta", "Ta", "Ta", "Ta", "Ta", "Ge", "Ge", "Ge", "Ge", "Ge"], "cartesian_positions_angstrom": [[-8.456, -10.755, -18.832], [-8.468, -5.86, -18.793], [-4.145, -3.387, -18.716], [-9.932, -8.315, -18.674], [-11.237, -10.71, -18.709], [-5.612, -0.993, -18.687], [-8.45, -0.918, -18.683], [-2.66, -0.937, -18.714], [-2.593, -5.809, -18.661], [-4.143, -8.315, -18.688], [-5.69, -10.738, -18.702], [-5.643, -5.898, -18.653], [-7.002, -8.252, -18.67], [-6.966, -3.354, -18.631], [-1.333, -3.417, -18.648], [-4.134, -10.712, -16.694], [-4.104, -5.83, -16.572], [-4.122, -0.905, -16.532], [-8.471, -3.381, -16.518], [-8.476, -8.298, -16.458], [-11.348, -8.327, -16.404], [-6.973, -0.75, -16.311], [-5.538, -3.573, -16.282], [-7.096, -5.764, -16.361], [-2.7, -3.497, -16.287], [-9.841, -5.742, -16.293], [-9.806, -10.742, -16.378], [-7.123, -10.742, -16.315], [-1.309, -0.806, -16.395], [-5.684, -8.513, -16.257], [-4.436, -7.076, -14.073], [-8.498, -1.836, -14.124], [-11.024, -8.756, -13.827], [-4.084, -1.494, -13.834], [-6.129, -3.116, -13.858], [-8.556, -7.879, -13.742], [-6.458, -10.532, -12.118], [-2.119, -4.434, -12.06], [-10.883, -10.678, -11.99], [-6.491, -4.626, -11.776], [-8.569, -12.023, -11.83], [-8.761, -6.037, -11.768], [-4.188, -5.878, -11.562], [-4.454, -12.032, -11.596], [-6.487, -9.229, -9.836], [-2.188, -3.102, -9.812], [-10.804, -9.187, -9.757], [-4.302, -1.463, -9.742], [-4.319, -7.673, -9.687], [-8.643, -7.673, -9.702], [-6.449, -2.986, -9.702], [-8.665, -1.547, -9.691], [-6.483, -10.678, -7.589], [-10.805, -10.704, -7.577], [-8.657, -6.108, -7.565], [-2.165, -4.569, -7.584], [-4.316, -6.102, -7.55], [-6.484, -4.576, -7.568], [-8.632, -12.22, -7.556], [-4.334, -12.208, -7.548], [-8.647, -7.643, -5.405], [-4.324, -7.643, -5.405], [-4.324, -1.529, -5.405], [-8.647, -1.529, -5.405], [-6.486, -3.057, -5.405], [-2.162, -3.057, -5.405], [-6.486, -9.172, -5.405], [-10.809, -9.172, -5.405], [-6.486, -4.586, -3.243], [-2.162, -4.586, -3.243], [-6.486, -10.701, -3.243], [-10.809, -10.701, -3.243], [-8.647, -12.229, -3.243], [-4.324, -12.229, -3.243], [-4.324, -6.115, -3.243], [-8.647, -6.115, -3.243], [-4.324, -1.529, -1.081], [-8.647, -1.529, -1.081], [-4.324, -7.643, -1.081], [-8.647, -7.643, -1.081], [-6.486, -9.172, -1.081], [-10.809, -9.172, -1.081], [-2.162, -3.057, -1.081], [-6.486, -3.057, -1.081], [-6.486, -10.701, 1.081], [-10.809, -10.701, 1.081], [-2.162, -4.586, 1.081], [-6.486, -4.586, 1.081], [-4.324, -6.115, 1.081], [-8.647, -6.115, 1.081], [-4.324, -12.229, 1.081], [-8.647, -12.229, 1.081], [-4.324, -7.643, 3.243], [-8.647, -7.643, 3.243], [-8.647, -1.529, 3.243], [-4.324, -1.529, 3.243], [-2.162, -3.057, 3.243], [-6.486, -3.057, 3.243], [-10.809, -9.172, 3.243], [-6.486, -9.172, 3.243], [-2.162, -4.586, 5.405], [-6.486, -4.586, 5.405], [-10.809, -10.701, 5.405], [-6.486, -10.701, 5.405], [-4.324, -12.229, 5.405], [-8.647, -12.229, 5.405], [-8.647, -6.115, 5.405], [-4.324, -6.115, 5.405], [-6.523, -3.069, 7.555], [-2.111, -2.935, 7.448], [-4.358, -1.584, 7.5], [-4.286, -7.683, 7.6], [-8.611, -1.48, 7.562], [-6.517, -9.13, 7.56], [-8.677, -7.614, 7.622], [-10.778, -9.313, 7.701], [-4.206, -5.818, 9.41], [-6.439, -4.499, 9.779], [-8.797, -12.246, 9.569], [-6.581, -10.847, 9.586], [-12.94, -12.201, 9.749], [-2.055, -4.338, 9.658], [-8.632, -6.028, 9.787], [-10.834, -10.702, 9.947], [-7.278, -9.452, 11.711], [-6.084, -2.951, 11.95], [-9.018, -7.59, 11.838], [-8.648, -1.906, 11.853], [-3.983, -1.298, 11.969], [-3.798, -5.754, 12.23], [-4.735, -9.033, 12.26], [-2.201, -3.547, 12.471], [-10.038, -4.976, 14.459], [-7.738, -9.902, 14.244], [-11.631, -12.329, 14.581], [-5.875, -12.119, 14.581], [-2.923, -7.403, 14.604], [-7.386, -4.942, 14.558], [-10.279, -9.924, 14.49], [-6.041, -2.55, 14.461], [-5.986, -7.278, 14.495], [-3.021, -2.45, 14.632], [-8.848, -2.445, 14.69], [-8.791, -7.352, 14.682], [-4.462, -0.08, 14.745], [-4.371, -9.861, 14.747], [-4.496, -4.905, 14.74], [-2.955, -4.965, 16.815], [-1.622, -2.469, 16.865], [-5.981, -9.798, 16.794], [-5.981, -0.032, 16.855], [-2.957, -0.051, 16.842], [-11.58, -9.861, 16.892], [-7.33, -2.525, 16.849], [-10.244, -7.363, 16.884], [-4.465, -7.402, 16.834], [-7.296, -7.436, 16.842], [-6.01, -4.912, 16.857], [-8.825, -4.925, 16.947], [-4.502, -2.493, 16.843], [-0.129, -0.053, 16.964], [-8.772, -9.849, 16.914], [-0.912, -1.284, 19.155], [-9.55, -11.074, 19.132], [-5.231, -8.625, 19.094], [-9.552, -6.17, 19.143], [-5.235, -3.727, 19.124], [-6.651, -1.27, 19.16], [-6.637, -11.057, 19.146], [-10.948, -8.602, 19.168], [-6.647, -6.158, 19.16], [-2.33, -3.715, 19.141], [-3.737, -1.259, 19.11], [-12.362, -11.024, 19.154], [-8.041, -8.598, 19.125], [-3.74, -6.149, 19.099], [-8.049, -3.692, 19.15], [-5.934, -2.52, 21.401], [-1.616, -0.074, 21.398], [-10.248, -9.862, 21.392], [-5.932, -7.416, 21.386], [-10.264, -4.961, 21.394], [-7.339, -0.014, 21.396], [-7.335, -9.799, 21.389], [-3.021, -7.345, 21.389], [-7.342, -4.908, 21.398], [-3.021, -2.462, 21.393], [-8.801, -2.489, 21.425], [-4.471, -0.048, 21.41], [-4.475, -9.819, 21.41], [-8.797, -7.382, 21.401], [-4.478, -4.939, 21.407], [-4.476, -2.48, 23.64], [-0.154, -0.055, 23.629], [-8.796, -9.825, 23.629], [-4.474, -7.377, 23.626], [-8.805, -4.935, 23.637], [-7.347, -2.521, 23.662], [-3.019, -0.076, 23.659], [-11.661, -9.852, 23.648], [-7.339, -7.406, 23.65], [-3.015, -4.962, 23.665], [-5.93, -0.015, 23.654], [-5.931, -9.799, 23.652], [-10.254, -7.349, 23.649], [-5.926, -4.902, 23.661], [-1.622, -2.465, 23.671], [-0.902, -1.26, 25.926], [-9.545, -11.033, 25.927], [-5.233, -8.578, 25.89], [-9.542, -6.145, 25.936], [-5.234, -3.678, 25.919], [-6.628, -1.272, 25.887], [-6.62, -11.051, 25.889], [-10.966, -8.6, 25.884], [-6.628, -6.155, 25.894], [-2.324, -3.71, 25.937], [-3.733, -1.276, 25.944], [-12.361, -11.079, 25.883], [-8.046, -8.616, 25.922], [-3.717, -6.183, 25.907], [-8.046, -3.739, 25.939]]}}, {"contact_face": "(10-10)", "contact_strains_percent": [4.7, 0.5], "area_angstrom2": 105.8, "formula": "Ge62Ta33Te48Zn44", "electron_barrier_eV": 1.07, "hole_barrier_eV": 0.89, "interface_energy_J_per_m2": 1.14, "k_mesh": [4, 2, 1], "largest_force_eV_per_angstrom": 0.081, "relaxation_settled": true, "thickest_mixed_layer_angstrom": 0.0, "contact_atoms": 95, "contact_atoms_over_3.6_angstrom_from_the_semiconductors": 66, "structure_from_the_learned_potential": {"lattice_angstrom": [[8.647, 0.0, 0.0], [0.0, 12.229, 0.0], [-3.265, 2.639, 40.837]], "species": ["Ta", "Ta", "Ta", "Ge", "Ge", "Ge", "Ge", "Ge", "Ge", "Ge", "Ge", "Ge", "Ta", "Ta", "Ta", "Ta", "Ta", "Ta", "Ge", "Ge", "Ge", "Ge", "Te", "Te", "Zn", "Zn", "Te", "Te", "Te", "Te", "Zn", "Te", "Te", "Zn", "Zn", "Zn", "Zn", "Te", "Zn", "Te", "Te", "Zn", "Te", "Zn", "Te", "Te", "Te", "Te", "Zn", "Zn", "Zn", "Zn", "Te", "Te", "Te", "Te", "Zn", "Zn", "Zn", "Zn", "Te", "Te", "Te", "Te", "Zn", "Zn", "Zn", "Zn", "Te", "Te", "Te", "Te", "Zn", "Zn", "Zn", "Zn", "Te", "Te", "Te", "Te", "Zn", "Zn", "Zn", "Zn", "Te", "Te", "Te", "Te", "Zn", "Zn", "Zn", "Zn", "Zn", "Te", "Te", "Te", "Zn", "Te", "Zn", "Zn", "Zn", "Te", "Zn", "Zn", "Zn", "Te", "Te", "Te", "Te", "Zn", "Te", "Te", "Te", "Zn", "Ge", "Ge", "Ge", "Ge", "Ta", "Ta", "Ta", "Ta", "Ta", "Ta", "Ge", "Ge", "Ge", "Ge", "Ge", "Ge", "Ge", "Ge", "Ge", "Ta", "Ta", "Ta", "Ge", "Ge", "Ge", "Ge", "Ge", "Ge", "Ge", "Ge", "Ge", "Ta", "Ta", "Ta", "Ta", "Ta", "Ta", "Ge", "Ge", "Ge", "Ge", "Ge", "Ge", "Ge", "Ge", "Ge", "Ta", "Ta", "Ta", "Ge", "Ge", "Ge", "Ge", "Ge", "Ge", "Ge", "Ge", "Ge", "Ta", "Ta", "Ta", "Ta", "Ta", "Ta", "Ge", "Ge", "Ge", "Ge", "Ge", "Ge", "Ge", "Ge", "Ge"], "cartesian_positions_angstrom": [[5.202, 0.379, -16.243], [8.021, 8.519, -16.191], [2.336, 4.497, -16.173], [0.638, 10.918, -15.567], [4.065, 10.23, -15.539], [6.402, 2.781, -15.552], [1.163, 2.049, -15.512], [3.39, 6.843, -15.216], [6.866, 6.189, -15.204], [3.805, 2.346, -14.789], [0.73, 6.641, -14.66], [6.734, 10.491, -14.589], [4.873, 4.667, -14.175], [2.611, 12.253, -14.162], [8.472, 4.056, -14.133], [2.079, 9.068, -14.092], [5.33, 8.244, -14.089], [7.851, 0.757, -14.043], [5.251, 0.317, -13.408], [2.381, 4.351, -13.38], [0.377, 10.844, -12.907], [4.134, 10.298, -12.783], [6.463, 3.042, -12.405], [1.354, 1.8, -12.267], [0.073, 5.833, -12.01], [4.244, 6.109, -11.931], [6.598, 7.536, -11.729], [2.086, 7.618, -11.649], [4.358, 10.68, -9.893], [0.07, 10.768, -9.859], [6.572, 9.248, -9.696], [4.205, 4.604, -9.693], [8.64, 4.662, -9.6], [6.443, 3.252, -9.618], [2.174, 9.24, -9.57], [2.047, 3.077, -9.604], [4.345, 12.185, -7.625], [6.483, 1.519, -7.637], [8.64, 12.187, -7.617], [6.471, 7.671, -7.561], [2.167, 1.467, -7.573], [4.32, 6.131, -7.526], [2.173, 7.651, -7.504], [8.64, 6.2, -7.462], [0.0, 10.701, -5.405], [0.0, 4.586, -5.405], [4.324, 10.701, -5.405], [4.324, 4.586, -5.405], [2.162, 3.057, -5.405], [2.162, 9.172, -5.405], [6.486, 3.057, -5.405], [6.486, 9.172, -5.405], [2.162, 1.529, -3.243], [2.162, 7.643, -3.243], [6.486, 1.529, -3.243], [6.486, 7.643, -3.243], [4.324, 6.115, -3.243], [4.324, 0.0, -3.243], [0.0, 6.115, -3.243], [0.0, 0.0, -3.243], [4.324, 4.586, -1.081], [4.324, 10.701, -1.081], [0.0, 4.586, -1.081], [0.0, 10.701, -1.081], [6.486, 9.172, -1.081], [6.486, 3.057, -1.081], [2.162, 9.172, -1.081], [2.162, 3.057, -1.081], [6.486, 7.643, 1.081], [6.486, 1.529, 1.081], [2.162, 7.643, 1.081], [2.162, 1.529, 1.081], [0.0, 0.0, 1.081], [0.0, 6.115, 1.081], [4.324, 0.0, 1.081], [4.324, 6.115, 1.081], [0.0, 10.701, 3.243], [0.0, 4.586, 3.243], [4.324, 10.701, 3.243], [4.324, 4.586, 3.243], [2.162, 3.057, 3.243], [2.162, 9.172, 3.243], [6.486, 3.057, 3.243], [6.486, 9.172, 3.243], [2.162, 1.529, 5.405], [2.162, 7.643, 5.405], [6.486, 1.529, 5.405], [6.486, 7.643, 5.405], [4.324, 6.115, 5.405], [4.324, 0.0, 5.405], [0.0, 6.115, 5.405], [0.0, 0.0, 5.405], [6.479, 3.203, 7.417], [4.308, 10.522, 7.473], [0.018, 4.603, 7.557], [4.312, 4.661, 7.586], [2.185, 3.089, 7.565], [0.019, 10.73, 7.638], [6.577, 9.09, 7.623], [2.08, 9.067, 7.663], [4.22, 0.273, 9.042], [6.402, 1.582, 9.48], [4.407, 6.372, 9.626], [8.622, 0.136, 9.723], [8.507, 6.096, 9.741], [2.197, 1.623, 9.835], [6.533, 7.822, 9.888], [2.074, 7.558, 9.892], [8.361, 4.193, 11.75], [6.23, 2.643, 11.917], [4.632, 4.919, 11.888], [7.694, 11.658, 12.289], [2.186, 10.861, 12.377], [3.882, 1.87, 12.275], [1.854, 7.364, 12.841], [1.785, 2.936, 13.319], [7.741, 7.288, 13.344], [4.813, 11.08, 13.435], [6.598, 4.884, 13.995], [0.309, 9.541, 14.1], [3.035, 5.333, 14.142], [0.805, 0.551, 14.181], [5.948, 1.103, 14.128], [3.544, 8.948, 14.24], [6.284, 9.127, 14.739], [3.363, 1.006, 14.849], [0.486, 5.146, 14.833], [7.946, 2.718, 15.193], [5.073, 6.849, 15.213], [4.602, 3.324, 15.288], [7.476, 11.461, 15.531], [1.698, 7.43, 15.578], [2.16, 10.886, 15.6], [1.92, 3.042, 16.199], [4.819, 11.2, 16.249], [7.662, 7.102, 16.232], [0.715, 0.662, 16.913], [3.649, 8.758, 16.925], [6.487, 4.695, 16.816], [6.027, 1.41, 16.84], [0.236, 9.504, 16.906], [3.185, 5.423, 16.862], [0.482, 5.058, 17.524], [3.387, 1.015, 17.564], [6.254, 9.133, 17.532], [7.937, 2.693, 18.289], [2.18, 10.851, 18.342], [5.076, 6.766, 18.296], [4.58, 3.389, 18.279], [7.428, 11.511, 18.32], [1.683, 7.437, 18.342], [1.935, 3.035, 19.031], [4.809, 11.183, 19.056], [7.698, 7.1, 19.047], [6.484, 4.744, 19.714], [0.704, 0.67, 19.727], [3.596, 8.831, 19.754], [6.029, 1.31, 19.717], [0.266, 9.456, 19.751], [3.154, 5.392, 19.717], [0.493, 5.078, 20.418], [3.362, 0.995, 20.428], [6.252, 9.153, 20.444], [7.951, 2.669, 21.084], [2.178, 10.822, 21.143], [5.076, 6.745, 21.108], [4.563, 3.394, 21.102], [7.43, 11.548, 21.128], [1.683, 7.468, 21.134], [7.693, 7.1, 21.822], [1.938, 3.038, 21.791], [4.811, 11.188, 21.836], [6.493, 4.73, 22.534], [0.737, 0.666, 22.513], [3.611, 8.816, 22.556], [3.139, 5.409, 22.519], [6.014, 1.336, 22.525], [0.222, 9.47, 22.554], [0.503, 5.086, 23.305], [3.367, 0.967, 23.328], [6.243, 9.157, 23.366], [5.041, 6.829, 23.969], [7.938, 2.713, 23.917], [2.115, 10.795, 23.999], [4.594, 3.32, 23.98], [7.495, 11.496, 23.979], [1.729, 7.47, 23.984]]}, "structure_relaxed_in_r2scan": {"lattice_angstrom": [[8.647, 0.0, 0.0], [0.0, 12.229, 0.0], [-3.263, 2.595, 40.868]], "species": ["Ta", "Ta", "Ta", "Ge", "Ge", "Ge", "Ge", "Ge", "Ge", "Ge", "Ge", "Ge", "Ta", "Ta", "Ta", "Ta", "Ta", "Ta", "Ge", "Ge", "Ge", "Ge", "Te", "Te", "Zn", "Zn", "Te", "Te", "Te", "Te", "Zn", "Te", "Te", "Zn", "Zn", "Zn", "Zn", "Te", "Zn", "Te", "Te", "Zn", "Te", "Zn", "Te", "Te", "Te", "Te", "Zn", "Zn", "Zn", "Zn", "Te", "Te", "Te", "Te", "Zn", "Zn", "Zn", "Zn", "Te", "Te", "Te", "Te", "Zn", "Zn", "Zn", "Zn", "Te", "Te", "Te", "Te", "Zn", "Zn", "Zn", "Zn", "Te", "Te", "Te", "Te", "Zn", "Zn", "Zn", "Zn", "Te", "Te", "Te", "Te", "Zn", "Zn", "Zn", "Zn", "Zn", "Te", "Te", "Te", "Zn", "Te", "Zn", "Zn", "Zn", "Te", "Zn", "Zn", "Zn", "Te", "Te", "Te", "Te", "Zn", "Te", "Te", "Te", "Zn", "Ge", "Ge", "Ge", "Ge", "Ta", "Ta", "Ta", "Ta", "Ta", "Ta", "Ge", "Ge", "Ge", "Ge", "Ge", "Ge", "Ge", "Ge", "Ge", "Ta", "Ta", "Ta", "Ge", "Ge", "Ge", "Ge", "Ge", "Ge", "Ge", "Ge", "Ge", "Ta", "Ta", "Ta", "Ta", "Ta", "Ta", "Ge", "Ge", "Ge", "Ge", "Ge", "Ge", "Ge", "Ge", "Ge", "Ta", "Ta", "Ta", "Ge", "Ge", "Ge", "Ge", "Ge", "Ge", "Ge", "Ge", "Ge", "Ta", "Ta", "Ta", "Ta", "Ta", "Ta", "Ge", "Ge", "Ge", "Ge", "Ge", "Ge", "Ge", "Ge", "Ge"], "cartesian_positions_angstrom": [[5.138, 0.423, -16.257], [8.022, 8.566, -16.237], [2.288, 4.578, -16.182], [0.616, 10.948, -15.517], [4.104, 10.257, -15.548], [6.341, 2.817, -15.542], [1.123, 2.104, -15.424], [3.394, 6.894, -15.275], [6.88, 6.246, -15.256], [3.78, 2.361, -14.734], [0.776, 6.709, -14.704], [6.713, 10.507, -14.705], [4.864, 4.744, -14.22], [2.654, 12.214, -14.181], [8.449, 4.192, -14.255], [2.123, 9.142, -14.114], [5.305, 8.242, -14.107], [7.817, 0.77, -14.05], [5.268, 0.284, -13.424], [2.369, 4.341, -13.384], [0.381, 10.894, -12.803], [4.145, 10.263, -12.754], [6.597, 3.104, -12.45], [1.332, 1.221, -12.073], [0.106, 5.88, -12.078], [4.124, 6.09, -11.976], [6.534, 7.505, -11.727], [2.051, 7.683, -11.652], [4.318, 10.683, -9.904], [-0.041, 10.68, -9.777], [6.468, 9.175, -9.682], [4.236, 4.609, -9.711], [8.689, 4.673, -9.64], [6.492, 3.27, -9.679], [2.138, 9.262, -9.546], [2.094, 3.098, -9.556], [4.361, 12.207, -7.628], [6.487, 1.551, -7.656], [8.614, 12.187, -7.623], [6.462, 7.631, -7.533], [2.161, 1.448, -7.557], [4.314, 6.113, -7.541], [2.176, 7.642, -7.494], [8.651, 6.18, -7.496], [0.0, 10.701, -5.405], [0.0, 4.586, -5.405], [4.324, 10.701, -5.405], [4.324, 4.586, -5.405], [2.162, 3.057, -5.405], [2.162, 9.172, -5.405], [6.486, 3.057, -5.405], [6.486, 9.172, -5.405], [2.162, 1.529, -3.243], [2.162, 7.643, -3.243], [6.486, 1.529, -3.243], [6.486, 7.643, -3.243], [4.324, 6.115, -3.243], [4.324, 0.0, -3.243], [0.0, 6.115, -3.243], [0.0, 0.0, -3.243], [4.324, 4.586, -1.081], [4.324, 10.701, -1.081], [0.0, 4.586, -1.081], [0.0, 10.701, -1.081], [6.486, 9.172, -1.081], [6.486, 3.057, -1.081], [2.162, 9.172, -1.081], [2.162, 3.057, -1.081], [6.486, 7.643, 1.081], [6.486, 1.529, 1.081], [2.162, 7.643, 1.081], [2.162, 1.529, 1.081], [0.0, 0.0, 1.081], [0.0, 6.115, 1.081], [4.324, 0.0, 1.081], [4.324, 6.115, 1.081], [0.0, 10.701, 3.243], [0.0, 4.586, 3.243], [4.324, 10.701, 3.243], [4.324, 4.586, 3.243], [2.162, 3.057, 3.243], [2.162, 9.172, 3.243], [6.486, 3.057, 3.243], [6.486, 9.172, 3.243], [2.162, 1.529, 5.405], [2.162, 7.643, 5.405], [6.486, 1.529, 5.405], [6.486, 7.643, 5.405], [4.324, 6.115, 5.405], [4.324, 0.0, 5.405], [0.0, 6.115, 5.405], [0.0, 0.0, 5.405], [6.481, 3.215, 7.422], [4.33, 10.513, 7.471], [0.033, 4.602, 7.565], [4.325, 4.684, 7.593], [2.208, 3.092, 7.578], [0.025, 10.751, 7.64], [6.613, 9.081, 7.638], [2.08, 9.1, 7.655], [4.262, 0.269, 9.033], [6.42, 1.601, 9.468], [4.462, 6.413, 9.643], [8.626, 0.146, 9.755], [8.547, 6.093, 9.76], [2.234, 1.608, 9.834], [6.596, 7.846, 9.919], [2.107, 7.572, 9.881], [8.36, 4.148, 11.785], [6.136, 2.634, 11.916], [4.632, 4.933, 11.861], [7.683, 11.645, 12.264], [2.142, 10.88, 12.373], [3.809, 1.595, 12.309], [1.913, 7.38, 12.777], [1.802, 2.963, 13.286], [7.726, 7.263, 13.32], [4.817, 11.021, 13.372], [6.554, 4.876, 13.994], [0.316, 9.519, 14.092], [3.02, 5.324, 14.11], [0.767, 0.586, 14.169], [5.911, 1.067, 14.122], [3.525, 8.946, 14.219], [6.276, 9.114, 14.728], [3.313, 0.999, 14.882], [0.446, 5.133, 14.861], [7.903, 2.729, 15.193], [5.038, 6.821, 15.237], [4.588, 3.316, 15.254], [7.464, 11.44, 15.488], [1.65, 7.394, 15.509], [2.125, 10.894, 15.566], [1.889, 3.045, 16.18], [4.791, 11.211, 16.173], [7.646, 7.098, 16.247], [0.676, 0.68, 16.875], [3.601, 8.765, 16.892], [6.468, 4.685, 16.803], [6.01, 1.409, 16.821], [0.233, 9.487, 16.877], [3.15, 5.41, 16.824], [0.458, 5.052, 17.558], [3.352, 1.0, 17.56], [6.24, 9.147, 17.551], [7.917, 2.691, 18.278], [2.147, 10.848, 18.335], [5.065, 6.776, 18.256], [4.547, 3.366, 18.278], [7.427, 11.508, 18.303], [1.667, 7.432, 18.327], [1.914, 3.043, 19.022], [4.791, 11.185, 19.02], [7.682, 7.106, 19.042], [6.454, 4.748, 19.721], [0.695, 0.679, 19.726], [3.566, 8.837, 19.75], [6.01, 1.316, 19.709], [0.244, 9.456, 19.746], [3.14, 5.396, 19.705], [0.482, 5.082, 20.421], [3.357, 1.003, 20.411], [6.236, 9.145, 20.435], [7.932, 2.681, 21.092], [2.17, 10.837, 21.147], [5.05, 6.752, 21.112], [4.54, 3.386, 21.125], [7.422, 11.547, 21.122], [1.669, 7.465, 21.144], [7.671, 7.103, 21.834], [1.915, 3.034, 21.812], [4.802, 11.187, 21.827], [6.472, 4.745, 22.567], [0.726, 0.672, 22.52], [3.607, 8.84, 22.555], [3.101, 5.398, 22.52], [5.991, 1.327, 22.536], [0.215, 9.473, 22.546], [0.473, 5.078, 23.33], [3.354, 0.968, 23.328], [6.238, 9.16, 23.35], [5.014, 6.806, 23.96], [7.891, 2.702, 23.949], [2.107, 10.787, 24.008], [4.579, 3.343, 24.029], [7.493, 11.501, 23.994], [1.689, 7.476, 24.002]]}}], "notes_on_the_results": {"notes": ["in cell 1 the two interfaces together are rich in the semiconductor's anions, as the search could choose among a face's endings and add atoms; a real contact with fewer to draw on could have another barrier", "the search could add or remove atoms at the chemical potentials given, as if from a reservoir, and the interface energy includes what that gained; had the two crystals been their only source, with pure elements left over, the same cells would give 1.53 J/m², or less if those elements reacted in turn", "the calculated gap is 0.2 to 0.4 eV narrower than the measured one"]}, "run_times": ["structure search with the learned potential PET-MAD, 2 runs (187 to 222 atoms): 761 to 1,417 s each on 16 vCPUs (AMD EPYC, Intel Xeon).", "r²SCAN relaxation in our DFT code, 2 runs (187 to 222 atoms): 582 to 980 s each on 60 vCPUs (Intel Xeon).", "r²SCAN single point in our DFT code (222 atoms): 740 s on 60 vCPUs (AMD EPYC).", "r²SCAN single point in our DFT code (187 atoms): 610 s on 60 vCPUs (Intel Xeon)."]}